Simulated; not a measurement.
{"formula": "SrLaMgTaO6", "space_group": "Pc", "property": "point defect", "of": {"defect": "Y on Sr's site"}, "method": {"name": "r²SCAN supercell at one k-point, searched from several starting structures in PBEsol, corrected for its size, and set against HSE06's band edges", "program": "VASP 6.6.1, with our DFT code for the band edges and the permittivity, and pydefect 0.10.1 for the correction"}, "notes": ["Charges from +1 to −1 were calculated, in a supercell of 80 atoms whose images lie 11.3 Å apart. There, at one mean-value k-point, away from Γ, VASP relaxed eleven defect structures with PBEsol, and then, with r²SCAN, the best at each charge that the defect held. A relaxation stops, often at its first step in the second functional, once it is predicted to gain under 4 meV more in the first or 8 meV in the second, and that gain is counted. One that runs out of steps may have up to 50 meV left. The size correction (after Kumagai and Oba) uses a static permittivity of 23 to 25 by axis.", "The remaining notes are on the crystal's structure and ground state.", "In a wide-gap oxide of Ti, V, Nb, Ta, Mo or W, the gap in r²SCAN is typically 0 to 15% below the measured edge of absorption, by our tests."], "caution": "Some of these results are doubtful; see the notes after them.", "values": {"host_band_gap_eV": 5.8, "stable_charges": [1, 0], "further_charges_may_be_stable": true, "transition_levels": [{"charges": "+1/0", "above_valence_band_eV": 4.83, "below_conduction_band_eV": 0.97, "kind": "electron localised at the defect"}], "formation_energy_with_fermi_level_at_valence_band_top_eV": {"+1": -3.82, "0": 1.01}, "formation_energy_with_fermi_level_in_mid_gap_eV": -0.92, "growth_for_these_energies": {"favours_the_defect": "most", "chemical_potentials_from_elements_at_0_K_eV": {"Y": -2.93, "Sr": -2.31}, "in_equilibrium_with": ["elemental Ta", "solid La₃Mg₂TaO₉ from the Materials Project", "solid MgO from the Materials Project", "solid LaTaO₄ from the Materials Project", "solid LaY₂TaO₇ (structure by analogy)"]}, "unpaired_electrons": {"+1": 0, "0": 1}, "capture_of_a_carrier": {"charge_before": 0, "captures": "hole", "zero_phonon_line_eV": 4.83, "relaxation_energy_eV": 1.07, "mean_phonon_energy_meV": 66, "huang_rhys_factor": 16.3, "classical_barrier_to_nonradiative_capture_eV": 3.29, "emission_peak_if_radiative_eV": 3.76, "emission_width_at_300_K_eV": 0.68}}, "structure": {"cell": {"a": 5.629, "b": 5.666, "c": 9.751, "beta": 125.24}, "sites": [["Sr", "2a", 0, 0.2248, 0], ["La", "2a", 0.4856, 0.2854, 0.4982], ["Mg", "2a", 0.2448, 0.248, 0.7501], ["Ta", "2a", 0.7448, 0.247, 0.2497], ["O", "2a", 0.0004, 0.4804, 0.7882], ["O", "2a", 0.068, 0.0427, 0.2914], ["O", "2a", 0.4407, 0.4652, 0.2169], ["O", "2a", 0.5013, 0.0345, 0.7092], ["O", "2a", 0.5651, 0.2691, 0.0067], ["O", "2a", 0.9074, 0.2355, 0.4943]], "relaxed_in": "r²SCAN", "starting_structure": "a calculated one from the Materials Project"}, "ground_state": {"method": "r²SCAN", "program": "our DFT code", "energy_above_hull_meV_per_atom": 0, "magnetic_order": "none"}, "notes_on_the_results": {"notes": ["Aligned by the mean electrostatic potential, HSE06's valence-band top lies 0.75 eV below r²SCAN's, and its conduction-band bottom 0.41 eV above r²SCAN's, whose gap is 4.65 eV with the supercell's settings. These values leave out spin–orbit coupling, which narrows the ground state's gap by 0.04 eV. Unless it is said below, a deep level stays put while those edges move, so its depth changes by that edge's shift.", "At the level (+1/0) the electron is localised on a single Ta (one with 6 O neighbours). Its energy is taken from the orbital that it fills, in the distorted cell with that orbital empty, since r²SCAN would spread it out, and moves with the conduction-band bottom from r²SCAN to HSE06. It isn't known whether the defect can turn negative, since no starting structure put a second electron into the first one's distortion.", "At a charge of +1, it has 8 O at 2.34 to 2.75 Å, where Sr had 8 O at 2.50 to 2.83 Å. At a charge of 0 the defect has the localised electron. 60% of its orbital is on one Ta, with 14% on one La nearby. The Ta's 6 bonds to O, of 1.97 to 2.03 Å, lengthen by between 0.02 and 0.07 Å.", "At a charge of 0 the defect can capture a hole from the valence-band top, which frees 4.83 eV. The atoms then move, by 2.7 amu^½ Å in mass-weighted distance, and give 1.07 eV to phonons, so the emission peaks at 3.76 eV. Of that relaxation, 0.37 eV is the correction for the cell's size, mostly for the ions' polarisation beyond it. The motion and its forces are only those within the cell. By the forces that set off that motion, the phonons' mean energy is 66 meV, and so the Huang–Rhys factor is 16. That makes the band 0.63 eV wide at half its height in the cold, and 0.68 eV at 300 K. The two states' parabolas cross 3.3 eV up, which is the classical barrier to capture without light. Any error in HSE06's gap passes into these energies. Stiff modes rule the phonons' mean energy, so the Huang–Rhys factor is a lower bound. The hole is taken from its band's edge, though by this method it first traps itself in this crystal, by 0.72 eV, which would lower the zero-phonon line by as much. In our tests in GaN, this method's emission peaks were 0.15 to 0.9 eV too low.", "Much of the conduction-band bottom lies on La, whose 4f levels r²SCAN misplaces, so the defect's levels are less sure than usual. At a charge of −1 the extra electrons spread widely from each of the search's usual starting structures that settled in PBEsol, whose conduction band lies too low. So four distorted starting structures were relaxed again at a k-point where that band lies 0.05 eV higher. None gave a settled structure with those electrons localised in the gap. A DX centre isn't ruled out.", "These further numbers aren't settled. A state at a charge of −1 isn't counted, since this method can't put a further, loosely held electron on the same footing as the trapped first one. If it is counted, then by r²SCAN's own states, at +1, 0 and −1, without the trapped one, (0/−1) lies 0.00 eV below the conduction-band bottom. A carrier in a wide orbital is counted from its band edge there, and moves with it from r²SCAN to HSE06. The energy of so spread an electron depends on the cell. At its one k-point, the perfect crystal's lowest empty level lies 0.13 eV above the conduction-band bottom.", "By this method an electron also traps itself in the perfect crystal, by 0.68 eV, so no more than the rest of its depth binds it to the defect.", "O₂ is taken as no richer than at 1000 K and 1 bar, and all else is at 0 K. With the Fermi level less than 3.82 eV above the valence-band top its energy is below zero, so it would form until it had pushed the Fermi level back.", "Only the nearest neighbours are listed, so longer bonds may be left out. Where Y has a partly filled d shell, its levels are less sure, since r²SCAN misplaces such a shell. In such a compound of Ta, HSE06's gap may be too wide as well as too narrow, and the levels' depths err with it. The edges' error also passes into the formation energies of charged states, and of those with a shallow or localised carrier."], "on_the_method": {"known_error": "Twenty donors' levels were 0.15 eV from measured ones on average, but the seven deeper than 0.1 eV were 0.4 off and the worst 1.4; formation energies were 0.5 eV off for Schottky and Frenkel pairs, nearly all in halides, and a like calculation of neutral oxygen vacancies was 0.8 eV off."}}, "run_times": {"this_property": ["Our DFT code, r²SCAN single point (20 atoms, 36 k-points): 13 s on 4 vCPUs (Intel Xeon).", "Our DFT code, HSE06 single point with band energies (20 atoms, 24 k-points, bands at 2 k-points): 91 s on 16 vCPUs (AMD EPYC).", "Our DFT code, r²SCAN single point with band energies (20 atoms, 80 k-points, bands at 4 k-points): 25 s on 4 vCPUs (Intel Xeon).", "Our DFT code, r²SCAN DFPT Γ-point phonons, permittivity and Born charges with their ground state (20 atoms, 36 k-points, further k-points of its own for the field's response): 65 s on 16 vCPUs (AMD EPYC).", "pydefect, finite-size charge corrections, 19 runs: 2 to 4 s each on 4 vCPUs, summing to 43 s.", "Its runs, timed or not, include those on the perfect crystal, and any on an element, but not those behind its hull of competing phases."]}}